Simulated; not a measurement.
{"formula": "Hf3Mn2Si4", "space_group": "C2/m", "property": "Bader charges", "method": {"name": "r²SCAN, with Bader's analysis of the density", "program": "our DFT code", "known_error": "In our tests on over 100 crystals, our DFT code's and VASP's mean charges of an element differed by 0.01 e in the median, and by about 0.3 e at most, in perchlorates, where our DFT code's match a calculation with all the electrons."}, "notes": ["Sites are numbered by element in the order of the structure's list, and are given only where an element's atoms differ by 0.05 e or more.", "A Bader charge is not an oxidation state: in a salt it's usually smaller, and in an alloy it also counts how the atoms share the space.", "Our own script averages the atoms' charges, and gives any maximum of the density on a bond between two like atoms of a non-metal or metalloid to those atoms.", "Electrons between the atoms, as in an electride, count as an atom's unless the density has a maximum there.", "The values leave out spin–orbit coupling.", "The remaining notes are on the crystal's structure and ground state.", "r²SCAN can give a metal moments that are too large, or that the real one lacks, and can choose the wrong order."], "values": {"mean_charges_e": {"Hf": 1.52, "Mn": -0.03, "Si": -1.12}, "charges_of_unlike_sites_e": {"Hf1": 1.58, "Hf2": 1.49}, "mean_basin_volumes_Å3": {"Hf": 14.1, "Mn": 12.8, "Si": 18.3}}, "structure": {"cell": {"a": 10.296, "b": 3.837, "c": 7.654, "beta": 111.09}, "sites": [["Hf", "2a", 0, 0, 0], ["Hf", "4i", 0.3741, 0, 0.3051], ["Mn", "4i", 0.3131, 0, 0.6406], ["Si", "4i", 0.0773, 0, 0.4075], ["Si", "4i", 0.2865, 0, 0.9299]], "relaxed_in": "r²SCAN", "starting_structure": "a calculated one from the Alexandria database"}, "ground_state": {"method": "r²SCAN", "program": "our DFT code", "energy_above_hull_meV_per_atom": 110, "magnetic_order": "antiferromagnetic"}, "run_times": {"this_property": ["Our DFT code, r²SCAN single point with Bader charges (18 atoms, 400 k-points, spin-polarised): 2.1 min on 16 vCPUs (AMD EPYC)."]}}